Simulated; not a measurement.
{"formula": "Y3BiS6", "space_group": "P2_1/m", "property": "Bader charges", "method": {"name": "r²SCAN, with Bader's analysis of the density", "program": "our DFT code", "known_error": "In our tests on over 100 crystals, our DFT code's and VASP's mean charges of an element differed by 0.01 e in the median, and by about 0.3 e at most, in perchlorates, where our DFT code's match a calculation with all the electrons."}, "notes": ["Sites are numbered by element in the order of the structure's list, and are given only where an element's atoms differ by 0.05 e or more.", "A Bader charge is not an oxidation state: in a salt it's usually smaller, and in an alloy it also counts how the atoms share the space.", "Our own script averages the atoms' charges, and gives any maximum of the density on a bond between two like atoms of a non-metal or metalloid to those atoms.", "The values leave out spin–orbit coupling.", "The remaining notes are on the crystal's structure and ground state.", "Without spin–orbit coupling, the gap in r²SCAN of a compound of Pb, Bi or Po can be far wider than the real one, as it is in PbTe and Bi₂Te₃.", "With spin–orbit coupling a gap in r²SCAN is usually too narrow, so it needn't be nearer the real one than the gap without."], "structure": {"cell": {"a": 11.159, "b": 4.013, "c": 11.349, "beta": 108.99}, "sites": [["Y", "2e", 0.0684, 0.25, 0.1665], ["Y", "2e", 0.3387, 0.25, 0.9179], ["Y", "2e", 0.8288, 0.25, 0.5026], ["Bi", "2e", 0.472, 0.25, 0.3146], ["S", "2e", 0.0188, 0.25, 0.3855], ["S", "2e", 0.1027, 0.25, 0.9366], ["S", "2e", 0.3868, 0.25, 0.5341], ["S", "2e", 0.581, 0.25, 0.9098], ["S", "2e", 0.6949, 0.25, 0.2535], ["S", "2e", 0.7668, 0.25, 0.7218]], "relaxed_in": "r²SCAN", "starting_structure": "a calculated one from the Alexandria database"}, "values": {"mean_charges_e": {"Y": 2.04, "Bi": 1.43, "S": -1.26}, "charges_of_unlike_sites_e": {"S1": -1.33, "S2": -1.39, "S3": -1.03, "S4": -1.29, "S5": -1.24, "S6": -1.28}, "mean_basin_volumes_Å3": {"Y": 14.6, "Bi": 21.7, "S": 29.1}}, "ground_state": {"method": "r²SCAN", "program": "our DFT code", "energy_above_hull_meV_per_atom": 24, "magnetic_order": "none"}, "run_times": {"this_property": ["Our DFT code, r²SCAN single point with Bader charges (20 atoms, 84 k-points): 13 s on 16 vCPUs (AMD EPYC)."]}}